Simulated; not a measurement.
{"formula": "Nb3O7F", "space_group": "Cmmm", "property": "spin–orbit splittings at the band edges", "method": {"name": "r²SCAN with spin–orbit coupling", "program": "dft", "known_error": "In our tests on 11 semiconductors with no atom heavier than tellurium, r²SCAN's split-off energies were typically 5% under the measured ones (in Carrier and Wei, arXiv:cond-mat/0403409), while its gaps are usually too narrow, and its spin splittings have had only one test against measurement (Sakano et al., arXiv:1205.3005)."}, "notes": ["The bands, and so the gap, were made self-consistent with spin–orbit coupling, with no atom moved.", "The crystal has an inversion, which with time reversal keeps every level twofold, so no band's spins are split.", "Coordinates of k are in the reciprocal axes of the conventional cell.", "The remaining notes are on the crystal's structure and ground state.", "The gap in r²SCAN is typically 20 to 30% too narrow, by our tests."], "caution": "The crystal's structure or ground state is in some doubt; see the notes after the results.", "values": {"r²SCAN_gap_without_the_coupling_eV": 2.06, "r²SCAN_gap_with_the_coupling_eV": 2.06, "valence_top_at": "zone-boundary point k = (0, 1, 0.5)", "conduction_bottom_at": "zone-boundary point k = (0.5, 0.5, 0)", "valence_spin_splitting_meV": 0, "valence_spin_splitting_coefficient_α_eV_Å": 0, "conduction_spin_splitting_meV": 0, "conduction_spin_splitting_coefficient_α_eV_Å": 0}, "measured": ["Measured: band gap 3.39 eV (powder, UV-Vis diffuse reflectance)."], "structure": {"cell": {"a": 6.457, "b": 10.72, "c": 3.84}, "sites": [["Nb", "2a", 0, 0, 0], ["Nb", "4i", 0, 0.3017, 0], ["O", "2d", 0, 0, 0.5], ["O", "4j", 0, 0.315, 0.5], ["O", "8p", 0.1911, 0.1462, 0], ["F", "2b", 0.5, 0, 0]], "relaxed_in": "r²SCAN", "starting_structure": "a calculated one from the Materials Project"}, "ground_state": {"method": "r²SCAN", "program": "dft", "energy_above_hull_meV_per_atom": 16, "magnetic_order": "none"}, "notes_on_the_results": {"notes": ["Without the coupling, neither edge is a threefold level that lies clear of the other bands, so no split-off energy is given.", "The remaining notes are on the crystal's structure and ground state.", "Another structure of this formula, one built by analogy with a form of Np₃O₇F, in space group Cm, lies 15 meV per atom below the crystal."]}, "run_times": {"this_property": ["r²SCAN+SOC single point with band energies (11 atoms, 72 k-points, with a search for the band edges over many further k-points): 8 s on 16 vCPUs (AMD EPYC)."]}}